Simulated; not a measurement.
{"material": "YGa₂ on diamond(111)", "family": "contacts to diamond", "design": {"semiconductor": "diamond", "face": "(111)", "contact": "YGa2", "termination": null}, "name": "YGa₂ on diamond(111)", "semiconductor": "diamond", "semiconductor_face": "(111)", "contact": "YGa2", "contact_structure": "relaxed from COD 1523117", "contact_space_group": "P6/mmm", "spin": "none, so any magnetic order is left out", "terminating_element": null, "segregated_element": null, "method": "Periodic cells of alternating semiconductor and contact, each with two interfaces and its own orientation of the contact, which takes the strain. The learned potential PET-MAD chose each cell's endings and arrangement. Our DFT code then relaxed all but the semiconductor's middle in r²SCAN (PAW, 480 eV). A barrier joins r²SCAN's Fermi level to the bulk's HSE06 band edges through the electrostatic potential in that middle, with spin–orbit coupling in the valence edge. It and the interface energy are means of the cell's two interfaces. The interface energy is against the bulk semiconductor and the strained contact, whose strain energy is the learned potential's, at the chemical potentials given, which are in the middle of any range that is left free, and against the pure element for any added atoms. That with no reservoir has each cell at the potentials that favour it least, of those that the two crystals allow. A relaxation has settled once its forces are under 0.12 eV/Å and the next step promises under 0.03 eV, or once they are under 0.35 eV/Å and two steps have gained under 0.03 eV.", "check_against_measurements": {"summary": "This method failed its comparison with measurements on such contacts. Against published hole barriers of 38 contacts on bare or terminated diamond, it was 0.62 eV off (root mean square), and 0.31 eV too high on average. The difference between two contacts or terminations was 0.66 eV off, which ties with the 0.67 eV of predicting none. Compounds and interface energies are unchecked. That comparison came before terminated faces were made to keep their order, and a rerun of most of those cases was no better. The calculated gap is 5.30 eV, against a measured 5.47 (as quoted by Baumann and Nemanich, Journal of Applied Physics 83, 2072, 1998). So these values are this method's, and aren't known to be a real contact's.", "properties": {}}, "notes": ["with one cell, the barrier is that of the arrangement found, and another search could give a different one", "every interface is clean and at 0 K; the search lets the outer 3 to 4 Å of each crystal mix, which for a reactive metal can take up most or all of the contact, as that may be only 11 Å thick", "the search is short and can miss the lowest arrangement, and the barriers have no image lowering or band bending", "the k-mesh is shifted to leave out the zone's centre, so states at a band's very edge aren't sampled; a negative barrier means that the Fermi level lies in the band, and its size is rough", "VASP supplied the band edges' small steps from the k-mesh to the true extrema, and the spin–orbit shift"], "electron_barrier_eV": 3.68, "hole_barrier_eV": 1.62, "hse06_band_gap_eV": 5.3, "interface_energy_J_per_m2": 3.2, "interface_energy_with_no_reservoir_J_per_m2": 3.77, "values_are": "means over the cells", "cells_without_a_result": 0, "barrier_standard_error_eV": 0.14, "barrier_standard_error_is": "from the 0.14 eV by which such a contact's cells usually scatter", "chemical_potentials_against_the_elements_eV": {"C": 0.0, "Y": -1.18, "Ga": -0.59}, "cells": [{"contact_face": "(0001)", "contact_strains_percent": [4.5, 4.5], "area_angstrom2": 32.9, "formula": "C120Ga12Y8", "electron_barrier_eV": 3.68, "hole_barrier_eV": 1.62, "interface_energy_J_per_m2": 3.2, "k_mesh": [6, 4, 1], "largest_force_eV_per_angstrom": 0.343, "relaxation_settled": true, "thickest_mixed_layer_angstrom": 0.0, "contact_atoms": 20, "contact_atoms_over_3.6_angstrom_from_the_semiconductors": 16, "structure_from_the_learned_potential": {"lattice_angstrom": [[0.0, 4.361, 0.0], [-7.553, 0.0, 0.0], [-1.251, 2.188, 34.966]], "species": ["Ga", "Ga", "Ga", "Ga", "Y", "Y", "C", "C", "C", "C", "C", "C", "C", "C", "C", "C", "C", "C", "C", "C", "C", "C", "C", "C", "C", "C", "C", "C", "C", "C", "C", "C", "C", "C", "C", "C", "C", "C", "C", "C", "C", "C", "C", "C", "C", "C", "C", "C", "C", "C", "C", "C", "C", "C", "C", "C", "C", "C", "C", "C", "C", "C", "C", "C", "C", "C", "C", "C", "C", "C", "C", "C", "C", "C", "C", "C", "C", "C", "C", "C", "C", "C", "C", "C", "C", "C", "C", "C", "C", "C", "C", "C", "C", "C", "C", "C", "C", "C", "C", "C", "C", "C", "C", "C", "C", "C", "C", "C", "C", "C", "C", "C", "C", "C", "C", "C", "C", "C", "C", "C", "C", "C", "C", "C", "C", "C", "Y", "Y", "Ga", "Ga", "Ga", "Ga", "Y", "Y", "Ga", "Ga", "Ga", "Ga", "Y", "Y"], "cartesian_positions_angstrom": [[-7.558, 1.435, -14.638], [-6.299, 3.616, -14.636], [-3.782, 3.615, -14.642], [-2.522, 1.436, -14.638], [-5.036, 1.448, -12.344], [-1.261, 3.63, -12.343], [-1.264, 2.162, -10.524], [-6.302, 2.184, -10.531], [-5.032, 4.341, -10.526], [-3.763, 2.17, -10.522], [-2.526, -0.005, -10.522], [-7.543, 0.001, -10.529], [-6.298, 0.719, -10.076], [-7.547, 2.898, -10.074], [-2.523, 2.895, -10.069], [-5.031, 2.903, -10.072], [-1.256, 0.724, -10.072], [-3.771, 0.709, -10.066], [-7.556, 2.902, -8.462], [-6.292, 0.726, -8.462], [-5.036, 2.902, -8.461], [-2.519, 2.901, -8.461], [-1.265, 0.712, -8.462], [-3.781, 0.72, -8.459], [-5.036, 1.45, -7.964], [-7.559, 1.446, -7.964], [-2.521, 1.444, -7.968], [-1.262, 3.622, -7.964], [-3.776, 3.626, -7.966], [-6.295, 3.631, -7.964], [-5.032, 1.447, -6.414], [0.006, 1.446, -6.413], [-2.522, 1.447, -6.416], [-1.255, 3.621, -6.415], [-3.777, 3.631, -6.415], [-6.294, 3.626, -6.416], [-5.036, -0.007, -5.898], [-6.29, 2.174, -5.903], [-3.777, 2.177, -5.9], [-1.258, 2.166, -5.905], [-2.512, -0.009, -5.906], [-7.552, -0.008, -5.903], [-5.034, -0.001, -4.361], [-6.293, 2.179, -4.367], [-1.258, 2.177, -4.367], [-7.552, -0.002, -4.366], [-2.518, 4.359, -4.368], [-3.775, 2.178, -4.364], [-3.775, 0.724, -3.85], [-5.035, 2.905, -3.852], [-1.258, 0.723, -3.853], [-2.516, 2.906, -3.851], [-6.294, 0.726, -3.852], [-7.552, 2.905, -3.853], [-3.777, 0.727, -2.313], [-5.036, 2.907, -2.313], [-1.259, 0.727, -2.313], [-2.518, 2.907, -2.313], [-6.294, 0.727, -2.313], [-7.553, 2.907, -2.313], [-2.518, 1.454, -1.799], [-3.777, 3.634, -1.799], [0.0, 1.454, -1.799], [-1.259, 3.634, -1.799], [-5.036, 1.454, -1.799], [-6.294, 3.634, -1.799], [-2.518, 1.454, -0.257], [-3.777, 3.634, -0.257], [0.0, 1.454, -0.257], [-1.259, 3.634, -0.257], [-5.036, 1.454, -0.257], [-6.294, 3.634, -0.257], [-1.259, 2.18, 0.257], [-2.518, 4.361, 0.257], [-6.294, 2.18, 0.257], [0.0, 4.361, 0.257], [-3.777, 2.18, 0.257], [-5.036, 4.361, 0.257], [-1.259, 2.18, 1.799], [-2.518, 4.361, 1.799], [-6.294, 2.18, 1.799], [0.0, 4.361, 1.799], [-3.777, 2.18, 1.799], [-5.036, 4.361, 1.799], [0.0, 2.907, 2.313], [-1.259, 0.727, 2.313], [-5.036, 2.907, 2.313], [-6.294, 0.727, 2.313], [-2.518, 2.907, 2.313], [-3.777, 0.727, 2.313], [-0.001, 2.902, 3.855], [-1.26, 0.72, 3.85], [-5.036, 2.899, 3.854], [-6.296, 0.724, 3.855], [-2.524, 2.905, 3.853], [-3.776, 0.725, 3.852], [-2.516, 1.451, 4.362], [-3.781, 3.634, 4.366], [-5.034, 1.447, 4.37], [-1.263, 3.629, 4.364], [-6.294, 3.629, 4.365], [-0.004, 1.449, 4.369], [-2.524, 1.452, 5.907], [-3.777, 3.63, 5.909], [-5.037, 1.45, 5.912], [-1.261, 3.627, 5.913], [-6.294, 3.627, 5.911], [-7.559, 1.447, 5.917], [-2.522, 0.002, 6.406], [-7.551, 4.35, 6.418], [-1.269, 2.172, 6.421], [-6.294, 2.176, 6.411], [-5.038, 4.356, 6.402], [-3.778, 2.178, 6.406], [-0.006, -0.006, 8.019], [-2.518, -0.014, 8.012], [-1.262, 2.174, 8.022], [-6.306, 2.174, 8.015], [-5.03, -0.002, 8.009], [-3.784, 2.178, 8.013], [-1.251, 0.712, 8.47], [-5.033, 2.894, 8.467], [-2.52, 2.912, 8.473], [-0.022, 2.897, 8.474], [-6.297, 0.732, 8.461], [-3.783, 0.714, 8.468], [-2.521, 1.442, 10.299], [-6.299, 3.631, 10.296], [-5.037, 1.444, 12.578], [-1.26, 3.624, 12.576], [-3.777, 3.626, 12.584], [-7.553, 1.446, 12.584], [-2.518, 1.444, 14.484], [-6.295, 3.625, 14.484], [-1.26, 3.624, 16.455], [-5.036, 1.444, 16.456], [-3.777, 3.625, 16.461], [-7.553, 1.444, 16.461], [-2.515, 1.444, 18.426], [-6.293, 3.625, 18.427]]}, "structure_relaxed_in_r2scan": {"lattice_angstrom": [[0.0, 4.361, 0.0], [-7.553, 0.0, 0.0], [-1.262, 2.179, 34.92]], "species": ["Ga", "Ga", "Ga", "Ga", "Y", "Y", "C", "C", "C", "C", "C", "C", "C", "C", "C", "C", "C", "C", "C", "C", "C", "C", "C", "C", "C", "C", "C", "C", "C", "C", "C", "C", "C", "C", "C", "C", "C", "C", "C", "C", "C", "C", "C", "C", "C", "C", "C", "C", "C", "C", "C", "C", "C", "C", "C", "C", "C", "C", "C", "C", "C", "C", "C", "C", "C", "C", "C", "C", "C", "C", "C", "C", "C", "C", "C", "C", "C", "C", "C", "C", "C", "C", "C", "C", "C", "C", "C", "C", "C", "C", "C", "C", "C", "C", "C", "C", "C", "C", "C", "C", "C", "C", "C", "C", "C", "C", "C", "C", "C", "C", "C", "C", "C", "C", "C", "C", "C", "C", "C", "C", "C", "C", "C", "C", "C", "C", "Y", "Y", "Ga", "Ga", "Ga", "Ga", "Y", "Y", "Ga", "Ga", "Ga", "Ga", "Y", "Y"], "cartesian_positions_angstrom": [[-7.546, 1.45, -14.567], [-6.297, 3.631, -14.565], [-3.769, 3.631, -14.567], [-2.52, 1.451, -14.569], [-5.031, 1.443, -12.399], [-1.257, 3.624, -12.4], [-1.255, 2.174, -10.496], [-6.297, 2.182, -10.5], [-5.031, 4.352, -10.495], [-3.766, 2.183, -10.5], [-2.521, 0.003, -10.501], [-7.544, 0.003, -10.501], [-6.292, 0.724, -10.075], [-7.547, 2.906, -10.076], [-2.516, 2.907, -10.075], [-5.032, 2.907, -10.078], [-1.255, 0.729, -10.078], [-3.77, 0.725, -10.074], [-7.557, 2.905, -8.468], [-6.293, 0.731, -8.468], [-5.043, 2.904, -8.467], [-2.513, 2.912, -8.468], [-1.266, 0.727, -8.467], [-3.778, 0.722, -8.467], [-5.032, 1.451, -7.975], [-7.557, 1.45, -7.977], [-2.523, 1.458, -7.976], [-1.256, 3.636, -7.974], [-3.78, 3.627, -7.979], [-6.299, 3.637, -7.977], [-5.039, 1.448, -6.421], [-0.008, 1.451, -6.421], [-2.518, 1.452, -6.42], [-1.264, 3.635, -6.421], [-3.779, 3.628, -6.423], [-6.298, 3.631, -6.422], [-5.036, -0.006, -5.911], [-6.3, 2.176, -5.914], [-3.78, 2.175, -5.911], [-1.262, 2.182, -5.906], [-2.524, -0.002, -5.909], [-7.556, -0.003, -5.91], [-5.036, 0.002, -4.368], [-6.296, 2.177, -4.371], [-1.26, 2.183, -4.363], [-7.558, -0.0, -4.366], [-2.52, 4.36, -4.365], [-3.783, 2.183, -4.367], [-3.778, 0.729, -3.854], [-5.042, 2.91, -3.854], [-1.262, 0.728, -3.854], [-2.522, 2.906, -3.853], [-6.297, 0.724, -3.855], [-7.55, 2.907, -3.854], [-3.777, 0.727, -2.313], [-5.036, 2.907, -2.313], [-1.259, 0.727, -2.313], [-2.518, 2.907, -2.313], [-6.294, 0.727, -2.313], [-7.553, 2.907, -2.313], [-2.518, 1.454, -1.799], [-3.777, 3.634, -1.799], [0.0, 1.454, -1.799], [-1.259, 3.634, -1.799], [-5.036, 1.454, -1.799], [-6.294, 3.634, -1.799], [-2.518, 1.454, -0.257], [-3.777, 3.634, -0.257], [0.0, 1.454, -0.257], [-1.259, 3.634, -0.257], [-5.036, 1.454, -0.257], [-6.294, 3.634, -0.257], [-1.259, 2.18, 0.257], [-2.518, 4.361, 0.257], [-6.294, 2.18, 0.257], [0.0, 4.361, 0.257], [-3.777, 2.18, 0.257], [-5.036, 4.361, 0.257], [-1.259, 2.18, 1.799], [-2.518, 4.361, 1.799], [-6.294, 2.18, 1.799], [0.0, 4.361, 1.799], [-3.777, 2.18, 1.799], [-5.036, 4.361, 1.799], [0.0, 2.907, 2.313], [-1.259, 0.727, 2.313], [-5.036, 2.907, 2.313], [-6.294, 0.727, 2.313], [-2.518, 2.907, 2.313], [-3.777, 0.727, 2.313], [-0.002, 2.904, 3.856], [-1.259, 0.727, 3.855], [-5.038, 2.911, 3.859], [-6.289, 0.728, 3.857], [-2.518, 2.904, 3.858], [-3.778, 0.727, 3.856], [-2.517, 1.451, 4.371], [-3.776, 3.635, 4.37], [-5.033, 1.458, 4.37], [-1.259, 3.635, 4.365], [-6.3, 3.636, 4.367], [0.002, 1.451, 4.362], [-2.517, 1.456, 5.925], [-3.778, 3.628, 5.925], [-5.043, 1.458, 5.925], [-1.264, 3.627, 5.922], [-6.293, 3.64, 5.921], [-7.551, 1.45, 5.918], [-2.52, 0.002, 6.41], [-7.558, 4.357, 6.412], [-1.254, 2.175, 6.417], [-6.301, 2.189, 6.413], [-5.035, 4.363, 6.411], [-3.777, 2.174, 6.415], [0.001, 0.0, 8.017], [-2.515, -0.004, 8.022], [-1.259, 2.179, 8.02], [-6.298, 2.18, 8.023], [-5.034, 0.0, 8.02], [-3.782, 2.178, 8.024], [-1.248, 0.722, 8.445], [-5.033, 2.901, 8.445], [-2.518, 2.912, 8.441], [-0.011, 2.905, 8.443], [-6.296, 0.736, 8.438], [-3.781, 0.718, 8.446], [-2.51, 1.453, 10.344], [-6.303, 3.646, 10.342], [-5.03, 1.449, 12.501], [-1.255, 3.63, 12.505], [-3.783, 3.629, 12.516], [-7.558, 1.45, 12.516], [-2.519, 1.45, 14.467], [-6.294, 3.631, 14.467], [-1.259, 3.629, 16.426], [-5.036, 1.449, 16.426], [-3.777, 3.629, 16.438], [-7.554, 1.449, 16.44], [-2.518, 1.448, 18.398], [-6.295, 3.628, 18.398]]}}], "notes_on_the_results": {"notes": ["the search could add or remove atoms at the chemical potentials given, as if from a reservoir, and the interface energy includes what that gained; had the two crystals been their only source, with pure elements left over, the same cells would give 3.77 J/m², or less if those elements reacted in turn"]}, "run_times": ["structure search with the learned potential PET-MAD, 4 runs (129 to 239 atoms): 806 to 1,282 s each on 16 vCPUs (AMD EPYC).", "r²SCAN relaxation in our DFT code (140 atoms): 150 s on 16 vCPUs (AMD EPYC).", "r²SCAN single point in our DFT code (140 atoms): 124 s on 16 vCPUs (AMD EPYC)."]}